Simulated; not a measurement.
{"formula": "BaSrCu2Se2F2", "space_group": "P4mm", "property": "electric field gradients and quadrupole couplings", "method": {"name": "r²SCAN", "program": "dft", "known_error": "In our tests on 74 crystals, 83 quadrupole couplings of various elements lay typically 10% from the measured ones, and within 25% four times in five, though small ones can be far off."}, "notes": ["The gradients are for atoms at rest. Vzz is the tensor's principal value of largest size. A coupling is the size of eQVzz/h, for the isotope's tabulated quadrupole moment Q (Stone, IAEA, INDC(NDS)-0833, 2021). A site's number counts its element's sites in the structure's order.", "The remaining notes are on the crystal's structure and ground state.", "r²SCAN puts Cu's and Ag's filled d levels too high, so such a compound's gap is typically 0.6 to 1.1 eV too narrow, and can close."], "structure": {"cell": {"a": 4.134, "c": 9.022}, "sites": [["Ba", "1a", 0, 0, 0], ["Sr", "1b", 0.5, 0.5, 0.3323], ["Cu", "2c", 0.5, 0, 0.659], ["Se", "1a", 0, 0, 0.501], ["Se", "1b", 0.5, 0.5, 0.8199], ["F", "2c", 0.5, 0, 0.1803]], "relaxed_in": "r²SCAN", "starting_structure": "a calculated one from the Open Quantum Materials Database"}, "values": {"sites": {"Ba": {"Vzz_1e21_V_per_m2": -2.87, "asymmetry": 0.0, "isotope": "137Ba", "quadrupole_coupling_size_MHz": 16.4, "highest_NQR_line_MHz": 8.2}, "Sr": {"Vzz_1e21_V_per_m2": 2.0, "asymmetry": 0.0, "isotope": "87Sr", "quadrupole_coupling_size_MHz": 14.7, "highest_NQR_line_MHz": 2.46}, "Cu": {"Vzz_1e21_V_per_m2": -0.73, "asymmetry": 0.27, "Vzz_axis": "at right angles to c", "isotope": "63Cu", "quadrupole_coupling_size_MHz": 3.88, "highest_NQR_line_MHz": 1.96}, "Se1": {"Vzz_1e21_V_per_m2": -2.85, "asymmetry": 0.0}, "Se2": {"Vzz_1e21_V_per_m2": 1.11, "asymmetry": 0.0}, "F": {"Vzz_1e21_V_per_m2": -1.3, "asymmetry": 0.35}}}, "ground_state": {"method": "r²SCAN", "program": "dft", "energy_above_hull_meV_per_atom": 6, "magnetic_order": "none"}, "notes_on_the_results": {"notes": ["By Löwdin's projections, Cu's d orbitals hold 9.85 electrons, and dxy + dx²−y² − (dxz + dyz)/2 − dz² is −0.01, with z along the axis of Vzz. These counts move charge from anions to cations, so they compare only between sites with like neighbours, and to about 0.03 electron. A positive imbalance makes Vzz more positive, but uneven p orbitals, which aren't counted, often outweigh it."]}, "run_times": {"this_property": ["r²SCAN single point with electric field gradients (8 atoms, 256 k-points): 22 s on 4 vCPUs (AMD EPYC).", "r²SCAN single point (8 atoms, 256 k-points): 21 s on 4 vCPUs (AMD EPYC).", "Together these used 2.9 vCPU-minutes."]}}